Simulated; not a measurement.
{"formula": "KAl(CO3)(OH)2", "space_group": "Cmcm", "property": "large polarons", "method": {"name": "r²SCAN, by Fröhlich's model and Feynman's solution of it, from the band masses, the Born charges and the vibrations at Γ", "program": "dft", "known_error": "In our tests on six simple semiconductors and halides, the electrons' coupling lay within 20% of the value that follows from measurements in five (listed by Devreese, arXiv:cond-mat/0004497) and was half of it in CuCl (whose measured phonon we took from memory), and holes, edges of d or f bands and compounds of Pb, Bi or Po weren't tested."}, "notes": ["Masses are in electron masses, at the polar phonons' energy from each band edge, and α is the Fröhlich coupling. The model leaves out short-range forces, which can trap a carrier whatever its α.", "The remaining notes are on the crystal's structure and ground state.", "The gap in r²SCAN is typically 20 to 30% too narrow, by our tests."], "caution": "Some of these results are doubtful; see the notes after them.", "values": {"electron_frohlich_coupling": 3.08, "electron_polaron_binding_meV": 195, "electron_polaron_mass_m_e": 1.2, "hole_frohlich_coupling": 8.42, "hole_polaron_binding_meV": null, "hole_polaron_mass_m_e": null, "mean_longitudinal_polar_phonon_meV": 61}, "structure": {"cell": {"a": 6.272, "b": 11.956, "c": 5.641}, "sites": [["K", "4c", 0, 0.3419, 0.25], ["Al", "4a", 0, 0, 0], ["H", "8g", 0.2127, 0.5803, 0.25], ["C", "4c", 0, 0.788, 0.25], ["O", "4c", 0, 0.6819, 0.25], ["O", "8f", 0, 0.1584, 0.5505], ["O", "8g", 0.1998, 0.0131, 0.25]], "relaxed_in": "r²SCAN", "starting_structure": "a calculated one from the Materials Project"}, "ground_state": {"method": "r²SCAN", "program": "dft", "energy_above_hull_meV_per_atom": 0, "magnetic_order": "none"}, "notes_on_the_results": {"notes": ["ε∞ is 2.40 and ε₀ is 5.59, and 1/ε∞ − 1/ε₀, as a mean over directions, is 0.238. The longitudinal polar modes that screen most lie between 18 and 192 meV. One mean stands for them only roughly.", "Electrons, at Γ: the conductivity mass is 0.61, and α uses ⟨√m⟩² = 0.62. Summed over the polar modes, α is 3.08, and with a mean phonon of 61 meV the length √(ħ/2mω) is 10.1 Å. The polaron is bound by 195 meV, and its mass is 1.2.", "Holes, at Γ: the conductivity mass is 4.1, and α uses ⟨√m⟩² = 4.4. Summed over the polar modes, α is 8.42, and with a mean phonon of 59 meV the length √(ħ/2mω) is 3.8 Å. The polaron is bound by 620 meV, and its mass is 220. By direction and band, the masses run from about 2.8 to 10 or more, so one mass stands for them only roughly. The polaron's binding and mass count as no value, since so strongly coupled a carrier may well trap itself and hop, which a large polaron's model doesn't describe."]}, "run_times": {"this_property": ["r²SCAN DFPT Γ-point phonons, permittivity and Born charges with their ground state (20 atoms, 48 k-points, further k-points of its own for the field's response): 13 s on 16 vCPUs (AMD EPYC).", "r²SCAN single point with band energies (20 atoms, 48 k-points, bands at 56 k-points): 4 s on 16 vCPUs (AMD EPYC).", "Together these used 4.5 vCPU-minutes."]}}